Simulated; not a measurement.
{"formula": "Zn4MnTe4Se", "space_group": "I-4", "property": "band gap and magnetic moments under pressure", "method": {"name": "r²SCAN+rVV10, from cells of slightly less and more volume with the shape and atoms relaxed, at 0 K", "program": "dft", "known_error": "In our tests of r²SCAN on nine mostly stiff crystals without moments, the gap's dE/d ln V was on average 1.0 eV from the measured one and its dE/dP 7 meV per GPa, though a soft crystal's error per GPa can be many times that, and those tests say nothing of a magnet's slopes."}, "notes": ["The slopes leave out spin–orbit coupling, which can change them.", "The remaining notes are on the crystal's structure and ground state.", "Without a U, the gap in r²SCAN+rVV10 of a compound with moments on an open d shell can be several times too narrow.", "With spin–orbit coupling a gap in r²SCAN+rVV10 is usually too narrow, so it needn't be nearer the real one than the gap without.", "r²SCAN+rVV10 can choose the wrong magnetic order, or give one to a crystal that really has none."], "caution": "The crystal's structure or ground state is in some doubt; see the notes after the results.", "structure": {"cell": {"a": 9.534, "c": 6.04}, "sites": [["Zn", "8g", 0.0953, 0.3108, 0.4849], ["Mn", "2a", 0, 0, 0], ["Te", "8g", 0.1028, 0.7927, 0.7426], ["Se", "2c", 0, 0.5, 0.25]], "relaxed_in": "r²SCAN+rVV10", "starting_structure": "a calculated one, made by putting other elements into a structure from the Materials Project or the Crystallography Open Database and relaxing it with the learned potential PET-OMat"}, "values": {"gap_slope_with_pressure_meV_per_GPa": null, "gap_slope_with_log_volume_eV": null, "least_direct_gap_slope_with_log_volume_eV": -4.39, "log_moment_slope_with_log_volume": 0.08, "hydrostatic_bulk_modulus_GPa": 52.6}, "ground_state": {"method": "r²SCAN+rVV10", "program": "dft", "energy_above_hull_meV_per_atom": 38, "band_gap_eV": 1.93, "band_gap_with_spin_orbit_eV": 1.73, "magnetic_order": "antiferromagnetic"}, "notes_on_the_results": {"notes": ["With 2% less and more volume (steps of 0.02 in ln V), and the shape and atoms relaxed, in the same magnetic order, the pressure changes by +1.10 and −1.01 GPa, which is a bulk modulus of 52.6 GPa. Each 1% of volume changes a by 0.34% and c by 0.32%.", "The r²SCAN+rVV10 gap changes by +9 meV when squeezed and by −88 meV when stretched. Those make no single slope, as the bottom of the conduction bands moves to another k-point when squeezed. The squeezed side alone gives a dE/d ln V of −0.43 eV and the stretched side −4.41, and neither counts as a result.", "The least direct gap changes by +87 meV when squeezed and by −88 meV when stretched, so its dE/d ln V is −4.39 eV and its dE/dP is 83.4 meV per GPa.", "The integral of the spin density's size, which is 0.50 μB per atom, changes by −0.17% when squeezed and by +0.16% when stretched, so d ln m/d ln V is 0.08.", "The remaining notes are on the crystal's structure and ground state.", "The ground state's band edges weren't searched for again with spin–orbit coupling, so its gap with that may be too wide."]}, "run_times": {"this_property": ["r²SCAN+rVV10 relaxation in a fixed cell, 5 runs (20 atoms, 72 k-points, spin-polarised): from 22 s (1 step) to 40 s (3 steps) on 16 vCPUs (AMD EPYC), summing to 2.8 min.", "r²SCAN+rVV10 single point with band energies, 3 runs (20 atoms, 72 k-points, spin-polarised): from 57 s (bands at 47 k-points) to 61 s (bands at 48 k-points) on 16 vCPUs (AMD EPYC), summing to 2.9 min.", "Together these used 92 vCPU-minutes."]}}